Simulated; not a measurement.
{"formula": "V2TeSe3", "space_group": "P-6m2", "property": "band gap", "method": {"name": "HSE06, without phonons or spin–orbit coupling", "program": "dft", "known_error": "In our tests HSE06 left no gap in two magnets that are measured to have one of about 1 eV or more."}, "notes": ["The calculation keeps the crystal's symmetry, so it could miss a gap that needs orbitals or charges to order, or atoms to pair.", "The remaining notes are on the crystal's structure and ground state.", "Without a U, r²SCAN+rVV10 can turn an insulating sulfide or selenide with moments into a metal, as r²SCAN did GaV₄S₈ in our tests, though most such metals had no gap in HSE06 either.", "r²SCAN+rVV10 can give a metal moments that are too large, or that the real one lacks, and can choose the wrong order."], "caution": "The crystal's structure or ground state is in some doubt; see the notes after the results.", "structure": {"cell": {"a": 3.4, "c": 26.221}, "sites": [["V", "1a", 0, 0, 0], ["V", "1b", 0, 0, 0.5], ["V", "2h", "1/3", "2/3", 0.2424], ["Te", "2h", "1/3", "2/3", 0.4312], ["Se", "2g", 0, 0, 0.1827], ["Se", "2g", 0, 0, 0.3021], ["Se", "2h", "1/3", "2/3", 0.0597]], "relaxed_in": "r²SCAN+rVV10", "starting_structure": "a calculated one from the Alexandria database"}, "values": {"band_gap_eV": 0.0}, "ground_state": {"method": "r²SCAN+rVV10", "program": "dft", "energy_above_hull_meV_per_atom": 126, "band_gap_eV": 0.0, "band_gap_with_spin_orbit_eV": 0.0, "magnetic_order": "ferrimagnetic", "kind_of_order_is_decided_in_this_method": false}, "notes_on_the_results": {"notes": ["The valence and conduction bands overlap, by at least 0.49 eV.", "It isn't counted as a half-metal in HSE06: the spin of the positive moments has a gap of 0.25 eV, but the Fermi level lies at or beyond its upper edge.", "The remaining notes are on the crystal's structure and ground state.", "Another structure of this formula, one from OQMD in space group Pm, lies 51 meV per atom below the crystal.", "The magnetic order is undecided, since the lowest states are too close to rank with confidence. Its opposed V moments are equal, as in an antiferromagnet, and it counts as ferrimagnetic only because no symmetry relates their sites."]}, "run_times": {"this_property": ["HSE06 single point with band energies, 2 runs (12 atoms, 64 k-points, spin-polarised): 85 s (bands at 7 k-points) and 2.1 min (bands at 1 k-point) on 16 vCPUs.", "PBEsol+U single point, 5 runs (12 atoms, 25 k-points, spin-polarised): 2.2 to 3.5 min each on 4 vCPUs (Intel Xeon), summing to 14 min.", "PBEsol+U search for the lowest filling of the orbitals (12 atoms, 25 k-points, spin-polarised, light settings): 13 min on 4 vCPUs (Intel Xeon).", "PBEsol+U single point (12 atoms, 25 k-points, spin-polarised): 12 s on 4 vCPUs (Intel Xeon).", "HSE06 single point (12 atoms, 64 k-points, spin-polarised): 79 s on 16 vCPUs (AMD EPYC).", "Together these used 3.1 vCPU-hours."]}}